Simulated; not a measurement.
{"formula": "YSc8", "space_group": "I4/mmm", "property": "plasma frequency and Fermi velocity", "method": {"name": "r²SCAN", "program": "The DFT code and BoltzTraP2 26.3.1", "known_error": "In our tests on 28 metals, its plasma frequencies missed the measured ones by 13% in the median and were mostly too high, most of all in the magnets Fe and FeSn, at 1.7 and 2.6 times the measured."}, "notes": ["BoltzTraP2 interpolated the bands from 210 irreducible k-points. The sums over the Fermi surface are at 300 K, without spin–orbit coupling. The plasma frequency is Drude's, unscreened. All electrons are taken to have one mean free path λ, which isn't calculated. Correlations that make electrons heavier are left out.", "These are the figures of the magnetic order that is given, and can change much with that order.", "The remaining notes are on the crystal's structure and ground state.", "r²SCAN can give a metal moments that are too large, or that the real one lacks, and can choose the wrong order."], "structure": {"cell": {"a": 10.039, "c": 4.726}, "sites": [["Y", "2a", 0, 0, 0], ["Sc", "8h", 0.3283, 0.3283, 0], ["Sc", "8i", 0.3367, 0, 0]], "relaxed_in": "r²SCAN", "starting_structure": "a calculated one from the Alexandria database"}, "values": {"plasma_frequency_eV": 2.91, "rms_fermi_velocity_1e5_m_per_s": 3.0, "resistivity_times_mean_free_path_1e-16_ohm_m2": 18.7, "lowest_plasma_frequency_eV": 2.69, "highest_plasma_frequency_eV": 3.3, "resistivity_times_mean_free_path_along_best_axis_1e-16_ohm_m2": 14.4, "resistivity_times_mean_free_path_along_worst_axis_1e-16_ohm_m2": 21.9, "spin_polarisation_of_current_percent": 13}, "ground_state": {"method": "r²SCAN", "program": "dft", "energy_above_hull_meV_per_atom": 85, "magnetic_order": "ferromagnetic"}, "notes_on_the_results": {"notes": ["The plasma frequency is 2.69 eV in the ab plane and 3.30 along c, with a root mean square of 2.91.", "The resistivity times λ is 21.9 × 10⁻¹⁶ Ω m² in the ab plane and 14.4 along c, with a harmonic mean of 18.7.", "The mean plasma frequency is 2.19 eV for the majority spin and 1.92 eV for the minority spin, which add in squares. In these sums the two spins have 0.68 and 0.27 states per eV and atom, with root-mean-square velocities of 2.67 and 3.71 × 10⁵ m/s. With one relaxation time, the current's spin polarisation is 13%, in favour of the majority spin."]}, "run_times": {"this_property": ["r²SCAN single point with band energies, 5 runs (9 atoms, 384 k-points, spin-polarised): from 19 s (bands at 42 k-points) to 38 s (bands at 320 k-points) on 16 vCPUs (AMD EPYC), summing to 2.4 min.", "BoltzTraP2, band interpolation and Boltzmann transport, 3 runs (9 atoms, 23 bands): from 5 s (42 irreducible k-points) to 5 s (210 irreducible k-points) on 4 vCPUs (AMD EPYC), summing to 15 s.", "Together these used 39 vCPU-minutes."]}}